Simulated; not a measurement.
{"material": "amorphous Al₅₉Sr₃₁Si₁₀ oxide", "nominal_atomic_percent": {"Al": 24.63, "O": 58.25, "Si": 4.18, "Sr": 12.94}, "how_its_cells_were_made": "The learned potential PET-MAD-S 1.6 cooled 6 melts of about 97 atoms (starting temperature 3600 to 4000 K) at 79 to 87 K/ps, with its pressure corrected to DFT's, to 45% of their starting temperature, and then to 300 K in a few ps. VASP, in r²SCAN+rVV10 without spin, then relaxed each glass's atoms and volume at 0 K. Springs kept the hot anions from pairing. So fast a quench leaves more disorder than a real glass has, and the composition may really crystallise or unmix.", "cell": "Number 2 of 6. One cell's values scatter about the glass's.", "atoms_in_the_cell": {"Al": 24, "O": 57, "Si": 4, "Sr": 13}, "structure": {"method": "A learned potential's quench, last relaxed in r²SCAN+rVV10 by our DFT code.", "cubic_cell_side_angstrom": 11.078, "positions_angstrom": {"Al": [[8.63, 8.18, 6.97], [4.42, 8.16, 1.28], [9.58, 5.47, 8.62], [3.53, 5.49, 2.16], [6.1, 7.25, 8.6], [9.1, 10.37, 1.32], [5.6, 3.41, 2.62], [10.56, 10.78, 7.29], [1.47, 5.46, 4.29], [9.89, 9.85, 4.68], [4.41, 4.09, 10.77], [8.7, 1.57, 5.31], [3.46, 10.41, 3.23], [1.73, 7.74, 2.12], [8.35, 2.28, 2.08], [9.43, 2.88, 8.27], [3.69, 3.43, 4.7], [4.64, 2.4, 7.29], [1.92, 1.36, 3.58], [5.53, 0.88, 4.82], [3.1, 6.78, 9.7], [1.76, 9.89, 5.77], [10.52, 3.17, 3.07], [6.28, 6.31, 3.24]], "O": [[0.02, 4.64, 3.78], [5.04, 10.57, 3.88], [1.21, 10.71, 7.26], [1.77, 5.45, 6.0], [8.76, 8.61, 5.26], [9.01, 2.45, 3.81], [8.06, 0.62, 1.69], [8.21, 4.29, 8.74], [3.23, 2.03, 8.26], [0.42, 8.57, 1.34], [4.21, 3.79, 6.3], [3.22, 0.11, 10.21], [8.77, 2.72, 6.62], [3.04, 0.77, 2.31], [10.12, 11.07, 11.03], [7.0, 8.35, 7.55], [9.71, 9.32, 7.83], [9.84, 0.25, 5.7], [6.15, 7.09, 4.77], [4.36, 7.23, 8.47], [4.83, 6.7, 2.21], [6.09, 2.91, 8.1], [6.0, 4.57, 10.19], [5.93, 9.05, 1.21], [6.8, 7.29, 10.25], [6.31, 5.62, 7.77], [9.64, 2.61, 10.11], [3.62, 7.95, 10.89], [9.47, 9.81, 2.97], [9.3, 6.56, 7.26], [4.92, 2.36, 3.91], [2.22, 2.54, 4.81], [2.21, 10.87, 4.4], [4.34, 2.38, 10.54], [9.59, 3.49, 1.6], [0.27, 9.16, 5.22], [1.29, 7.09, 3.71], [8.35, 9.11, 0.33], [7.25, 0.64, 5.04], [6.21, 4.62, 3.68], [4.39, 4.12, 1.49], [1.63, 2.19, 10.4], [1.6, 7.47, 9.08], [9.96, 0.97, 8.39], [0.48, 1.8, 2.73], [9.89, 6.02, 10.22], [10.69, 4.16, 8.2], [7.77, 6.68, 2.45], [2.14, 6.16, 1.42], [6.09, 9.76, 9.81], [3.16, 4.88, 3.78], [7.79, 0.77, 9.84], [2.85, 8.66, 6.28], [5.0, 0.91, 6.48], [6.81, 2.88, 1.56], [3.16, 8.91, 2.33], [3.14, 5.05, 10.07]], "Si": [[9.35, 1.02, 9.99], [6.82, 8.8, 10.89], [6.56, 4.31, 8.7], [3.04, 1.67, 9.84]], "Sr": [[9.99, 7.3, 3.04], [5.87, 0.67, 0.32], [0.51, 4.22, 10.88], [1.55, 3.33, 7.05], [6.98, 10.88, 7.82], [1.36, 0.12, 0.74], [4.12, 6.6, 6.08], [3.34, 9.5, 8.56], [10.62, 8.3, 10.18], [0.73, 7.34, 6.85], [7.97, 5.2, 0.49], [6.96, 9.19, 3.7], [7.61, 4.99, 5.73]]}}, "density": {"method": "The volume that VASP's r²SCAN+rVV10 gave after the learned potential's quench.", "known_error": "It was 4% from the measured density (root mean square) in 45 oxide glasses and dense films.", "g_per_cm3": 3.43}, "thermal_conductivity": {"method": "Calculated by the harmonic theory of Allen and Feldman, in r²SCAN+rVV10 without spin, by our plane-wave PAW DFT code. That relaxed the cell's atoms again at its volume, to 0.003 eV/Å, and found its force constants by perturbation theory, at 500 eV and Γ. They were interpolated to 4×4×4 wavevectors, with the long-ranged forces of the Born charges. A mode's diffusivity sums its couplings to the others by the heat flux, and we gave that sum's delta function a Gaussian's standard deviation of 1.3 meV, which is four spacings of the lower half of the modes. The modes have Bose–Einstein statistics, and the structure is frozen at every temperature. Anharmonicity, the long free paths of sound waves, any electrons' heat and a film's interfaces are left out.", "known_error": "It usually reads low, and it failed its check on films. For about 55 bulk oxide glasses at room temperature, it gave a median 0.8 of the measured value, and 0.65 to 1.1 for eight in ten. About a quarter of those were measured as diffusivities, which we multiplied by our own heat capacities. For 19 oxide and nitride films the median was 0.8 too, but that range was 0.5 to 1.6, and it predicted the changes between one laboratory's films no better than assuming none. In–Zn and In–Ga–Zn oxides read 0.45 to 0.75, and no oxide of Hf or Zr could be checked. Other temperatures are nearly unchecked, and the cold values can be much lower still, as Si₃N₄'s was at 100 K.", "at_300_k_w_per_m_k": 0.814, "along_x_y_and_z_at_300_k_w_per_m_k": [0.793, 0.854, 0.796], "by_temperature_w_per_m_k": {"100 K": 0.425, "150 K": 0.58, "200 K": 0.686, "250 K": 0.76, "300 K": 0.814, "400 K": 0.884, "500 K": 0.925, "600 K": 0.95}}, "dielectric_response": {"method": "Perturbation theory in r²SCAN+rVV10 by our DFT code, on a shifted 2×2×2 mesh, with the ions' part from the harmonic modes at Γ. One soft mode can dominate that part in a cell.", "known_error": "These weren't themselves checked against measurements. In 356 oxide cells both constants were a median 2% above those of a method in VASP, whose static constant erred by about 25% against measured oxides. That one was 1.6 to 1.8 times too high for five of nine films with much La or Zr, and only 0.4 to 0.6 of the four highest measured constants, those of Nb₂O₅, SrTa₂O₆, LaLuO₃ and a bismuth borate.", "electronic_dielectric_constant": 2.76, "static_dielectric_constant": 9.56, "mean_born_charges_e": {"Al": 2.53, "O": -1.83, "Si": 2.97, "Sr": 2.43}}, "run_times": ["r²SCAN+rVV10 relaxation, perturbation theory with a field and Allen–Feldman sums in our DFT code (98 atoms): 528 s on 16 vCPUs (AMD EPYC)."]}